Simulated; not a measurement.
{"formula": "V3Cu2", "space_group": "I4/mmm", "property": "Bader charges", "method": {"name": "r²SCAN, with Bader's analysis of the density", "program": "our DFT code", "known_error": "In our tests on over 100 crystals, our DFT code's and VASP's mean charges of an element differed by 0.01 e in the median, and by about 0.3 e at most, in perchlorates, where our DFT code's match a calculation with all the electrons."}, "notes": ["Sites are numbered by element in the order of the structure's list, and are given only where an element's atoms differ by 0.05 e or more.", "A Bader charge is not an oxidation state: in a salt it's usually smaller, and in an alloy it also counts how the atoms share the space.", "Our own script averages the atoms' charges, and gives any maximum of the density on a bond between two like atoms of a non-metal or metalloid to those atoms.", "Electrons between the atoms, as in an electride, count as an atom's unless the density has a maximum there.", "The remaining notes are on the crystal's structure and ground state.", "r²SCAN can give a metal moments that are too large, or that the real one lacks, and can choose the wrong order."], "values": {"mean_charges_e": {"V": 0.35, "Cu": -0.53}, "charges_of_unlike_sites_e": {"V1": 0.17, "V2": 0.44}, "mean_basin_volumes_Å3": {"V": 12.2, "Cu": 13.6}}, "structure": {"cell": {"a": 3.024, "c": 13.973}, "sites": [["V", "2a", 0, 0, 0], ["V", "4e", 0, 0, 0.399], ["Cu", "4e", 0, 0, 0.2045]], "relaxed_in": "r²SCAN", "starting_structure": "a calculated one from the Open Quantum Materials Database"}, "ground_state": {"method": "r²SCAN", "program": "our DFT code", "energy_above_hull_meV_per_atom": 0, "magnetic_order": "antiferromagnetic"}, "run_times": {"this_property": ["Our DFT code, r²SCAN single point with Bader charges (10 atoms, 800 k-points, spin-polarised): 34 s on 16 vCPUs (AMD EPYC)."]}}